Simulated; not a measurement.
{"formula": "Dy3CoGaS7", "space_group": "P6_3", "property": "band gap and magnetic moments under pressure", "method": {"name": "r²SCAN, from cells of slightly less and more volume with the shape and atoms relaxed, at 0 K", "program": "our DFT code", "known_error": "In our tests of r²SCAN on nine mostly stiff crystals without moments, the gap's dE/d ln V was on average 1.0 eV from the measured one and its dE/dP 7 meV per GPa, though a soft crystal's error per GPa can be many times that, and those tests say nothing of a magnet's slopes; none of those tests used our PAW files with 4f in the core."}, "notes": ["With 4f held in the core, the band edges are those of the other electrons, and the real crystal may have a 4f level between them.", "The remaining notes are on the crystal's structure and ground state.", "Dy is calculated as trivalent, with its 4f electrons held in the core, so their moment and levels are left out. Its PAW file is pslibrary's, regenerated with an added f projector that was set by agreement with VASP.", "r²SCAN can choose the wrong magnetic order, or give one to a crystal that really has none."], "caution": "Some of these results are doubtful; see the notes after them.", "structure": {"cell": {"a": 9.579, "c": 6.138}, "sites": [["Dy", "6c", 0.1559, 0.377, 0], ["Co", "2a", 0, 0, 0.173], ["Ga", "2b", "1/3", "2/3", 0.5735], ["S", "2b", "1/3", "2/3", 0.2082], ["S", "6c", 0.0881, 0.5674, 0.7312], ["S", "6c", 0.1028, 0.2358, 0.4081]], "relaxed_in": "r²SCAN", "starting_structure": "a calculated one from the Materials Project"}, "values": {"gap_slope_with_pressure_meV_per_GPa": -49.5, "gap_slope_with_log_volume_eV": 3.34, "least_direct_gap_slope_with_log_volume_eV": 3.34, "log_moment_slope_with_log_volume": -0.02, "hydrostatic_bulk_modulus_GPa": 67.4}, "ground_state": {"method": "r²SCAN", "program": "our DFT code", "energy_above_hull_meV_per_atom": 26, "band_gap_eV": 0.66, "magnetic_order_without_4f_moments": "antiferromagnetic", "kind_of_order_is_decided_in_this_method": false}, "notes_on_the_results": {"notes": ["With 2% less and more volume (steps of 0.02 in ln V), and the shape and atoms relaxed, in the same magnetic order, the pressure changes by +1.41 and −1.29 GPa, which is a bulk modulus of 67.4 GPa. Each 1% of volume changes a by 0.35% and c by 0.29%.", "The r²SCAN gap changes by −68 meV when squeezed and by +66 meV when stretched, so dE/d ln V is 3.34 eV and dE/dP is −49.5 meV per GPa.", "The gap stays direct, so the least direct gap has nearly the same slope.", "The integral of the spin density's size, which is 0.26 μB per atom, changes by +0.03% when squeezed and by −0.04% when stretched, so d ln m/d ln V is −0.02.", "Its elastic constants didn't settle whether the structure is mechanically stable, and these results are for it with its symmetry kept.", "The remaining notes are on the crystal's structure and ground state.", "In its magnetic order, a distortion shifts atoms by up to 0.02 Å, which is averaged out in the structure that is given.", "Without a U, the gap in r²SCAN of a compound with moments on an open d shell can be several times too narrow."]}, "run_times": {"this_property": ["Our DFT code, r²SCAN relaxation in a fixed cell, 7 runs (48 atoms, 40 k-points, spin-polarised): from 3.6 min (3 steps) to 5.9 min (5 steps) on 16 vCPUs (AMD EPYC), summing to 31 min.", "Our DFT code, r²SCAN single point with band energies, 3 runs (48 atoms, 40 k-points, bands at 40 k-points, spin-polarised): 2.2 to 2.9 min each on 16 vCPUs (AMD EPYC), summing to 7.4 min.", "Together these used 10 vCPU-hours."]}}